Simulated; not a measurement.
{"formula": "Ba3Sr3Sb4As2", "space_group": "P-62m", "property": "Bader charges", "method": {"name": "r²SCAN+rVV10, with Bader's analysis of the density", "program": "our DFT code", "known_error": "In our tests on over 100 crystals, our DFT code's and VASP's mean charges of an element differed by 0.01 e in the median, and by about 0.3 e at most, in perchlorates, where our DFT code's match a calculation with all the electrons."}, "notes": ["A Bader charge is not an oxidation state: in a salt it's usually smaller, and in an alloy it also counts how the atoms share the space.", "Our own script averages the atoms' charges, and gives any maximum of the density on a bond between two like atoms of a non-metal or metalloid to those atoms.", "The values leave out spin–orbit coupling.", "The remaining notes are on the crystal's structure and ground state.", "With spin–orbit coupling a gap in r²SCAN+rVV10 is usually too narrow, so it needn't be nearer the real one than the gap without."], "caution": "The crystal's structure or ground state is in some doubt; see the notes after the results.", "structure": {"cell": {"a": 8.854, "c": 6.619}, "sites": [["Ba", "3f", 0.298, 0, 0], ["Sr", "3g", 0.6628, 0, 0.5], ["Sb", "4h", "1/3", "2/3", 0.2247], ["As", "2e", 0, 0, 0.3119]], "relaxed_in": "r²SCAN+rVV10", "starting_structure": "a calculated one from the Open Quantum Materials Database"}, "values": {"mean_charges_e": {"Ba": 1.27, "Sr": 1.42, "Sb": -1.34, "As": -1.37}, "mean_basin_volumes_Å3": {"Ba": 30.5, "Sr": 22.7, "Sb": 51.5, "As": 41.8}}, "ground_state": {"method": "r²SCAN+rVV10", "program": "our DFT code", "energy_above_hull_meV_per_atom": 30, "magnetic_order": "none"}, "notes_on_the_results": {"notes": ["The remaining notes are on the crystal's structure and ground state.", "In r²SCAN+rVV10, a gap as narrow as this crystal's is often half the real one, or less."]}, "run_times": {"this_property": ["Our DFT code, r²SCAN+rVV10 single point with Bader charges (12 atoms, 150 k-points): 50 s on 4 vCPUs (AMD EPYC)."]}}